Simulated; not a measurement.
{"formula": "Cu5Ag", "space_group": "Pmmm", "property": "optical response and colour of a metal", "method": {"name": "r²SCAN", "program": "dft", "known_error": "In our tests on 21 metals, its reflectance near 633 nm missed the measured one by 4 percentage points in the median, but by 19 to 28 in copper, TiN and AuAl₂, and in an earlier test by 38 in VN."}, "notes": ["The spectrum is that of independent particles, without local fields or spin–orbit coupling. The free electrons' damping isn't calculated, but taken as 0.1 eV. The transitions between bands are smeared by 0.1 eV, and their lifetimes, which would smooth peaks and dips, are left out.", "A reflectance is a flat surface's at normal incidence, and the colour is that of its mirror reflection in daylight. They and ε are means over polarisations. The film is free-standing and has that mean ε, and the sunlight is AM1.5G. The sphere is far smaller than the wavelength, and a value for a range is a mean over photon energy.", "r²SCAN puts the filled d bands of Cu too high, so any transitions from them begin too low, in a true metal by some tenths of an eV.", "The lowest plasmon is taken as the first energy at which ε₁ rises through zero with an ε₂ under 2, or under 5 if that zero is sharp."], "values": {"unscreened_plasma_energy_of_free_electrons_eV": 8.62, "least_unscreened_plasma_energy_over_polarisations_eV": 8.43, "polarisation_of_plasmon_and_onset": "none, as they are those of the mean ε", "lowest_plasmon_eV": null, "interband_onset_eV": null, "reflectance_percent": {"450 nm": 57, "550 nm": 67, "633 nm": 73, "650 nm": 76}, "permittivity_at_633_nm": {"ε1": -11, "ε2": 7.3}, "interband_ε2": {"0.5 eV": 29, "0.75 eV": 6.7, "1 eV": 2.4, "1.25 eV": 1.2, "1.5 eV": 0.77, "2 eV": 6.7, "3 eV": 6.2, "5 eV": 5.9}, "plasmonic_quality_−ε1/ε2_at_633_nm": 1.4, "colour_CIELAB": {"L*": 86, "a*": 1, "b*": 8, "C*": 8}, "sunlight_absorbed_by_an_opaque_piece_percent": 19, "daylight_through_a_10_nm_film_percent": 42, "width_of_hyperbolic_range_eV": 0.0, "absorption_of_a_small_sphere_in_water_um2_per_um3": {"400 to 700 nm": 29, "700 to 1350 nm": 1.0}, "mean_interband_ε2_from_800_to_2500_nm": 5.5}, "structure": {"cell": {"a": 2.647, "b": 3.5, "c": 8.076}, "sites": [["Cu", "1a", 0, 0, 0], ["Cu", "2q", 0, 0, 0.309], ["Cu", "2t", 0.5, 0.5, 0.1566], ["Ag", "1h", 0.5, 0.5, 0.5]], "relaxed_in": "r²SCAN", "starting_structure": "a calculated one from the Open Quantum Materials Database"}, "ground_state": {"method": "r²SCAN", "program": "dft", "energy_above_hull_meV_per_atom": 65, "magnetic_order": "none"}, "notes_on_the_results": {"notes": ["The free electrons' plasma energy is 8.62 eV (8.5 along a, 8.9 along b and 8.4 along c). The mean ε₁ first rises through zero at 9.11 eV, but with an ε₂ of 2.2 that is too damped to count as a plasmon. With such a loss a zero counts only if its width is under a fifth of its energy, and this one's width is more than that energy. The mean ε has no plasmon up to 22 eV.", "Up to 8 eV, the mean ε₂ of the transitions between bands has local peaks of 7.2 at 2.2 eV and 6.5 at 4.6 eV. It is already over 1 at 0.3 eV, the lowest energy that is looked at, so no onset is given. But it falls under 1 higher up. Counting only energies below 5 eV, it stays there longest from 1.33 eV, and that stretch ends at 1.61 eV.", "At 633 nm, depending on the polarisation, it reflects 74% along a, 71% along b and 74% along c, a contrast of 3 points.", "The absorption of a small sphere of it in water has no strong, clear peak between 0.5 and 5 eV, but rises to 84 μm² per μm³ by 5 eV. The sphere's plasmon needs ε₁ near −3.5 and a small ε₂."]}, "run_times": {"this_property": ["r²SCAN single point with independent-particle optics (6 atoms, 792 k-points, 396-point k-mesh for the optics, 85 bands, k·p interpolation between the k-points): 77 s on 4 vCPUs (Intel Xeon)."]}}